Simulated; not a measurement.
{"formula": "Zn3SeS2", "space_group": "Cc", "property": "point defect", "of": {"defect": "S vacancy", "site": ["S", "4a", 0.3857, 0.2524, 0.6301]}, "method": {"name": "r²SCAN supercell at one k-point, searched from several starting structures in PBEsol, corrected for its size, and set against HSE06's band edges", "program": "VASP 6.6.1, with our DFT code for the band edges and the permittivity, and pydefect 0.10.1 for the correction", "known_error": "Seven anion vacancies' levels were 0.6 eV from measured ones on average; formation energies were 0.5 eV off for Schottky and Frenkel pairs, nearly all in halides, and a like calculation of neutral oxygen vacancies was 0.8 eV off."}, "notes": ["The remaining notes are on the crystal's structure and ground state.", "The gap in r²SCAN is typically 20 to 30% too narrow, by our tests."], "caution": "Some of these results are doubtful; see the notes after them.", "structure": {"cell": {"a": 6.712, "b": 11.63, "c": 6.71, "beta": 109.46}, "sites": [["Zn", "4a", 0, 0.0828, 0], ["Zn", "4a", 0.0152, 0.2437, 0.5009], ["Zn", "4a", 0.0183, 0.4102, 0.0132], ["Se", "4a", 0.386, 0.0848, 0.1288], ["S", "4a", 0.3857, 0.2524, 0.6301], ["S", "4a", 0.3865, 0.417, 0.1297]], "relaxed_in": "r²SCAN", "starting_structure": "a calculated one from the Alexandria database"}, "values": {"host_band_gap_eV": 2.98, "stable_charges": [2, 0, -2], "further_charges_may_be_stable": true, "transition_levels": [{"charges": "+2/0", "above_valence_band_eV": 1.52, "below_conduction_band_eV": 1.46}, {"charges": "0/-2", "above_valence_band_eV": 2.52, "below_conduction_band_eV": 0.47}], "formation_energy_with_fermi_level_at_valence_band_top_eV": {"+2": -0.82, "+1": 1.1, "0": 2.23, "-1": 4.75, "-2": 7.27, "-3": 11.23}, "formation_energy_with_fermi_level_in_mid_gap_eV": 2.17, "growth_for_these_energies": {"favours_the_defect": "most", "chemical_potentials_from_elements_at_0_K_eV": {"S": -1.96}, "in_equilibrium_with": ["the phases into which the crystal would decompose, in its place", "elemental Zn", "solid ZnS from the Materials Project"]}, "opposite_growth": {"chemical_potentials_from_elements_at_0_K_eV": {"S": -0.26}, "in_equilibrium_with": ["the phases into which the crystal would decompose, in its place", "elemental Se", "solid ZnS from the Materials Project", "solid ZnSe from the Materials Project"], "adds_to_formation_energy_eV": 1.7}, "capture_of_a_carrier": {"charge_before": 1, "captures": "electron", "zero_phonon_line_eV": 1.86, "relaxation_energy_eV": 1.17, "mean_phonon_energy_meV": 13, "huang_rhys_factor": 88.8, "classical_barrier_to_nonradiative_capture_eV": 0.1, "emission_peak_if_radiative_eV": 0.69, "emission_width_at_300_K_eV": 0.59}}, "ground_state": {"method": "r²SCAN", "program": "our DFT code", "energy_above_hull_meV_per_atom": 6, "magnetic_order": "none"}, "notes_on_the_results": {"notes": ["Charges from +2 to −4 were calculated, in a supercell of 48 atoms whose images lie 10.3 Å apart. There, at one mean-value k-point, away from Γ, VASP relaxed 21 defect structures with PBEsol, and then, with r²SCAN, the best at each charge that the defect held. A relaxation stops, often at its first step in the second functional, once it is predicted to gain under 4 meV more in the first or 8 meV in the second, and that gain is counted. One that runs out of steps may have up to 50 meV left. The size correction (after Kumagai and Oba) uses a static permittivity of 8.9. Of two sites it is on the one that is lowest at a charge of +2, by 0.01 eV in PBEsol. Its other charges were started only there, and on another site its levels may differ.", "Aligned by the mean electrostatic potential, HSE06's valence-band top lies 0.40 eV below r²SCAN's, and its conduction-band bottom 0.21 eV above r²SCAN's, whose gap is 2.37 eV with the supercell's settings. Unless it is said below, a deep level stays put while those edges move, so its depth changes by that edge's shift.", "The level (+2/0) takes more than one electron at once (negative U), and there the charge +1 lies 0.40 eV higher. The level (0/−2) takes more than one electron at once, but there the charge −1 lies 0.00 eV higher, so near that a negative U isn't shown.", "At a charge of +2, its 4 nearest Zn (at first 2.34 Å away) move about 0.6 Å outwards. At a charge of 0, its 4 nearest Zn (at first 2.34 Å away) move by up to 0.3 Å outwards and 0.6 Å inwards. At a charge of −2, its 4 nearest Zn (at first 2.34 Å away) move about 0.45 Å inwards.", "These energies put the crystal 6 meV per atom above its competing phases of other formulas, which is within the functional's error, so it is taken as level with them, which narrows the chemical potentials' range or fixes them.", "At a charge of +1 the defect can capture an electron from the conduction-band bottom, which frees 1.86 eV. The atoms then move, by 8.8 amu^½ Å in mass-weighted distance, and give 1.17 eV to phonons, so the emission peaks at 0.69 eV. Of that relaxation, 0.12 eV is the correction for the cell's size, mostly for the ions' polarisation beyond it. The motion and its forces are only those within the cell. By the forces that set off that motion, the phonons' mean energy is 13 meV, and so the Huang–Rhys factor is 89. That makes the band 0.29 eV wide at half its height in the cold, and 0.59 eV at 300 K. The two states' parabolas cross 0.10 eV up, which is the classical barrier to capture without light. Any error in HSE06's gap passes into these energies. This capture is at the level (+1/0), 1.13 eV above the valence-band top and 1.86 eV below the conduction-band bottom. That isn't among the levels above, since the state at a charge of +1 misses being stable by 0.40 eV where it comes nearest. In that state, with one unpaired electron, its 4 nearest Zn (at first 2.34 Å away) move by up to 0.3 Å outwards and 0.1 Å inwards. Stiff modes rule the phonons' mean energy, so the Huang–Rhys factor is a lower bound. In our tests in GaN, this method's emission peaks were 0.15 to 0.9 eV too low.", "With the Fermi level at the valence-band top, the formation energy is 15.14 eV at a charge of −4. By these runs that charge is never stable, and in a larger cell the defect may not keep it.", "With the Fermi level less than 0.41 eV above the valence-band top its energy is below zero, so it would form until it had pushed the Fermi level back.", "The size correction reaches 2.3 eV, so the energy at a charge of −3 is less sure. HSE06 often makes so wide a gap too narrow, by a few tenths of an eV or, in the widest, by over 2 eV, so levels may lie further from one edge or both than is given, and one just inside the true gap may be missed. The edges' error also passes into the formation energies of charged states, and of those with a shallow or localised carrier."]}, "run_times": {"this_property": ["Our DFT code, r²SCAN single point (12 atoms, 36 k-points): 7 s on 4 vCPUs (Intel Xeon 6975P-C).", "Our DFT code, HSE06 single point with band energies (12 atoms, 36 k-points, bands at 1 k-point): 80 s on 16 vCPUs (AMD EPYC).", "Our DFT code, r²SCAN single point with band energies (12 atoms, 100 k-points, bands at 4 k-points): 27 s on 4 vCPUs (AMD EPYC).", "Our DFT code, r²SCAN DFPT Γ-point phonons, permittivity and Born charges with their ground state (12 atoms, 4×4×4 k-mesh, further k-points of its own for the field's response): 79 s on 16 vCPUs (AMD EPYC).", "pydefect, finite-size charge corrections, 25 runs: 2 to 6 s each on 4 vCPUs, summing to 82 s.", "Its runs, timed or not, include those on the perfect crystal, and any on an element, but not those behind its hull of competing phases."]}}